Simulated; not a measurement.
{"formula": "KAmSiSe4", "space_group": "P2_1", "property": "Bader charges", "method": {"name": "r²SCAN+rVV10, with Bader's analysis of the density", "program": "our DFT code", "known_error": "In our tests on over 100 crystals, our DFT code's and VASP's mean charges of an element differed by 0.01 e in the median, and by about 0.3 e at most, in perchlorates, where our DFT code's match a calculation with all the electrons."}, "notes": ["A Bader charge is not an oxidation state: in a salt it's usually smaller, and in an alloy it also counts how the atoms share the space.", "Our own script averages the atoms' charges, and gives any maximum of the density on a bond between two like atoms of a non-metal or metalloid to those atoms.", "The values leave out spin–orbit coupling.", "The remaining notes are on the crystal's structure and ground state.", "One compound that might be among its lowest competing phases, Am₁₂Si₅Se₂₈ (structure by analogy, space group P1, with 45 atoms in its primitive cell), went uncalculated, so the energy above the hull may be too low.", "Nearly all the compounds of Am from which the hull is built are copies of like elements' compounds, so a missing competing phase is likelier than usual.", "A partly filled 5f shell has several states in r²SCAN, and a calculation can end in one that is up to 0.1 eV per atom above the lowest, with another gap and another ranking of the magnetic orders. In our tests against measurement, r²SCAN bound trivalent americium too weakly, by about 0.8 eV for each Am atom, and tetravalent by 0.4. So it can make americium divalent where it really isn't.", "The ground state's moments on americium are the spins alone, without the orbital moments that spin–orbit coupling brings. In trivalent americium, the usual kind, the orbital moment cancels the spin, so americium may really have no moment.", "r²SCAN puts the filled 5f levels of americium too high and the empty ones too low, so the real gap may be much wider than r²SCAN's.", "The ground state's two gaps alone don't show whether spin–orbit coupling has inverted the bands.", "r²SCAN+rVV10 can choose the wrong magnetic order, or give one to a crystal that really has none."], "caution": "The crystal's structure or ground state is in some doubt; see the notes after the results.", "values": {"mean_charges_e": {"K": 0.84, "Am": 1.7, "Si": 2.26, "Se": -1.2}, "mean_basin_volumes_Å3": {"K": 22.1, "Am": 21.3, "Si": 7.8, "Se": 36.6}}, "structure": {"cell": {"a": 6.765, "b": 6.986, "c": 8.773, "beta": 107.82}, "sites": [["K", "2a", 0.2422, 0, 0.4374], ["Am", "2a", 0.2639, 0.0221, 0.9436], ["Si", "2a", 0.2861, 0.4735, 0.1827], ["Se", "2a", 0.0801, 0.4237, 0.9276], ["Se", "2a", 0.0907, 0.4665, 0.3488], ["Se", "2a", 0.4686, 0.7392, 0.7683], ["Se", "2a", 0.4774, 0.7459, 0.2139]], "relaxed_in": "r²SCAN+rVV10", "starting_structure": "a guess, made by putting other elements into another crystal's structure, with its cell estimated from like compounds, by learned potentials and a fit to DFT's volumes"}, "ground_state": {"method": "r²SCAN+rVV10", "program": "our DFT code", "energy_above_hull_meV_per_atom": 0, "magnetic_order": "ferromagnetic", "kind_of_order_is_decided_in_this_method": false}, "notes_on_the_results": {"notes": ["The remaining notes are on the crystal's structure and ground state.", "The magnetic order is undecided, since the lowest states are too close to rank with confidence.", "The gap depends on the order: in r²SCAN+rVV10 and on the same k-points, another state, with opposed spins and no net moment, has a gap that is 0.05 eV wider."]}, "run_times": {"this_property": ["Our DFT code, r²SCAN+rVV10 single point with Bader charges (14 atoms, 120 k-points, spin-polarised): 2.9 min on 16 vCPUs (Intel Xeon)."]}}